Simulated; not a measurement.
{"formula": "TlZnBr3", "space_group": "P1", "property": "refractive index and optical absorption", "method": {"name": "r²SCAN+rVV10 by independent particles, moved to HSE06's gap, without excitons, local fields, phonons or spin–orbit coupling", "program": "dft", "known_error": "In our tests on 54 crystals with direct gaps over 1.2 eV, it missed the refractive index measured below the gap by 3% on average, while Abbe numbers were about a quarter too high, and absorption near the edge was often only half the measured."}, "notes": ["If p, d or f levels of Tl form a band edge, spin–orbit coupling mixes them, which can shrink the spread between polarisations.", "The onsets share the error of HSE06's gap. In our tests on ten halides of Tl or Pb, HSE06 without spin–orbit coupling missed the measured gap by 0.3 eV on average, either way.", "In our tests on five halides of Tl or Pb, HSE06's gap with the coupling was 0.4 to 1.0 eV narrower than the measured one.", "Coordinates of k are in the reciprocal axes of the conventional cell.", "The remaining notes are on the crystal's structure and ground state.", "Without spin–orbit coupling, the gap in r²SCAN+rVV10 of a halide of Tl or Pb is typically about 10% too narrow.", "With spin–orbit coupling a gap in r²SCAN+rVV10 is usually too narrow, so it needn't be nearer the real one than the gap without."], "caution": "Some of these results are doubtful; see the notes after them.", "values": {"refractive_index_at_long_wavelengths": 2.01, "electronic_permittivity": 4.05, "refractive_index_at_589_nm": 2.08, "refractive_index_at_589_nm_by_polarisation": {"at 41° from b": 2.04, "at 30° from c": 2.08, "at 38° from a": 2.11}, "birefringence_at_long_wavelengths": 0.061, "birefringence_at_589_nm": 0.071, "abbe_number": 22, "onset_of_direct_absorption_at_1_per_μm_eV": 4.55, "onset_above_band_gap_eV": 0.08, "onset_of_direct_absorption_at_10_per_μm_eV": 4.86, "direct_absorption_at_589_nm_per_μm": 0, "efficiency_of_an_ideal_solar_cell_0.5_μm_thick_by_direct_absorption_percent": 0.0}, "structure": {"cell": {"a": 6.642, "b": 6.291, "c": 8.813, "alpha": 57.31, "beta": 87.46, "gamma": 86.52}, "sites": [["Tl", "1a", 0, 0, 0], ["Tl", "1a", 0.5133, 0.4342, 0.432], ["Zn", "1a", 0.4499, 0.5025, 0.8715], ["Zn", "1a", 0.955, 0.7361, 0.5703], ["Br", "1a", 0.3008, 0.8392, 0.5853], ["Br", "1a", 0.2565, 0.4487, 0.1191], ["Br", "1a", 0.4865, 0.1151, 0.8822], ["Br", "1a", 0.7674, 1.053, 0.3228], ["Br", "1a", 0.7956, 0.632, 0.8569], ["Br", "1a", 0.9965, 0.3688, 0.5544]], "relaxed_in": "r²SCAN+rVV10", "starting_structure": "a calculated one from the Open Quantum Materials Database"}, "ground_state": {"method": "r²SCAN+rVV10", "program": "dft", "energy_above_hull_meV_per_atom": 15, "magnetic_order": "none"}, "notes_on_the_results": {"notes": ["Every transition is moved up by 0.56 eV, which makes the least direct gap 4.51 eV, as in HSE06. The band gap in HSE06 is 4.47 eV, and without phonons nothing is absorbed between the two.", "The transition across r²SCAN+rVV10's least direct gap, at a point near k = (0.42, −0.01, 0.5), is allowed: its Kane energy 2|p|²/m is 1.03 eV, as a mean over polarisations.", "Some polarisation reaches 1 per μm at 4.51 eV, and at 4.80 eV all of them do, a spread of 0.29 eV. The first polarisation lies at 32° from a and the last at 14° from b, 87° apart.", "Up to 12 eV, the mean ε₂, smoothed by 0.1 eV, has peaks of 6.3 at 6.5 eV and 4.1 at 9.6 eV.", "Spin–orbit coupling, which is left out, narrows the least direct gap by 0.44 eV, and may move the onsets by as much.", "The remaining notes are on the crystal's structure and ground state.", "The crystal's relaxation moved far from the starting structure."]}, "run_times": {"this_property": ["HSE06 single point with band energies (10 atoms, 3×3×3 k-mesh, bands at 13 k-points): 30 s on 16 vCPUs (Intel Xeon).", "r²SCAN+rVV10 single point with independent-particle optics (10 atoms, 60 k-points, 101 bands, k·p interpolation between the k-points): 61 s on 4 vCPUs (Intel Xeon).", "r²SCAN+rVV10 single point with independent-particle optics (10 atoms, 60 k-points, 1 k-point for the optics, 27 empty bands): 55 s on 4 vCPUs (Intel Xeon).", "Together these used 16 vCPU-minutes."]}}